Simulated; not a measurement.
{"formula": "AgGaO(SO4)", "space_group": "C2/c", "property": "Bader charges", "method": {"name": "r²SCAN, with Bader's analysis of the density", "program": "our DFT code", "known_error": "In our tests on over 100 crystals, our DFT code's and VASP's mean charges of an element differed by 0.01 e in the median, and by about 0.3 e at most, in perchlorates, where our DFT code's match a calculation with all the electrons."}, "notes": ["Sites are numbered by element in the order of the structure's list, and are given only where an element's atoms differ by 0.05 e or more.", "A Bader charge is not an oxidation state: in a salt it's usually smaller, and in an alloy it also counts how the atoms share the space.", "Our own script averages the atoms' charges, and gives any maximum of the density on a bond between two like atoms of a non-metal or metalloid to those atoms.", "The remaining notes are on the crystal's structure and ground state.", "r²SCAN puts Cu's and Ag's filled d levels too high, so such a compound's gap is typically 0.8 to 1.5 eV too narrow, and can close."], "structure": {"cell": {"a": 6.887, "b": 8.817, "c": 6.715, "beta": 113.78}, "sites": [["Ag", "4e", 0, 0.3317, 0.25], ["Ga", "4a", 0, 0, 0], ["S", "4e", 0, 0.6816, 0.25], ["O", "4e", 0, 0.0709, 0.25], ["O", "8f", 0.0926, 0.2205, 0.6299], ["O", "8f", 0.1667, 0.4166, 0.9059]], "relaxed_in": "r²SCAN", "starting_structure": "a calculated one from the Alexandria database"}, "values": {"mean_charges_e": {"Ag": 0.76, "Ga": 2.05, "S": 4.06, "O": -1.37}, "charges_of_unlike_sites_e": {"O1": -1.24, "O2": -1.4, "O3": -1.41}, "mean_basin_volumes_Å3": {"Ag": 17.5, "Ga": 7.7, "S": 3.4, "O": 12.9}}, "ground_state": {"method": "r²SCAN", "program": "our DFT code", "energy_above_hull_meV_per_atom": 73, "magnetic_order": "none"}, "run_times": {"this_property": ["Our DFT code, r²SCAN single point with Bader charges (16 atoms, 245 k-points): 13 s on 16 vCPUs (AMD EPYC)."]}}